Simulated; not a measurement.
{"formula": "RbHgAsCl6", "space_group": "P312", "property": "spin–orbit splittings at the band edges", "method": {"name": "r²SCAN with spin–orbit coupling", "program": "dft", "known_error": "In our tests on 11 semiconductors with no atom heavier than tellurium, r²SCAN's split-off energies were typically 5% under the measured ones (in Carrier and Wei, arXiv:cond-mat/0403409), while its gaps are usually too narrow, and its spin splittings have had only one test against measurement (Sakano et al., arXiv:1205.3005)."}, "notes": ["The bands, and so the gap, were made self-consistent with spin–orbit coupling, with no atom moved.", "Coordinates of k are in the reciprocal axes of the conventional cell.", "The remaining notes are on the crystal's structure and ground state.", "The gap of a halide in r²SCAN+rVV10 is typically 25 to 35% too narrow, by our tests."], "structure": {"cell": {"a": 6.731, "c": 7.035}, "sites": [["Rb", "1a", 0, 0, 0], ["Hg", "1d", "1/3", "2/3", 0.5], ["As", "1f", "2/3", "1/3", 0.5], ["Cl", "6l", 0.3811, 0.0184, 0.2898]], "relaxed_in": "r²SCAN+rVV10", "starting_structure": "a calculated one from the Alexandria database"}, "values": {"r²SCAN_gap_without_the_coupling_eV": 3.08, "r²SCAN_gap_with_the_coupling_eV": 3.08, "valence_top_at": "near k = (0.08, 0, 0.5)", "conduction_bottom_at": "Γ", "valence_spin_splitting_meV": 6, "valence_spin_splitting_coefficient_α_eV_Å": "under 0.05", "conduction_spin_splitting_meV": 0, "conduction_spin_splitting_coefficient_α_eV_Å": "under 0.05"}, "ground_state": {"method": "r²SCAN+rVV10", "program": "dft", "energy_above_hull_meV_per_atom": 86, "magnetic_order": "none"}, "notes_on_the_results": {"notes": ["Without the coupling, neither edge is a threefold level that lies clear of the other bands, so no split-off energy is given.", "Spins at the valence edge: the band's two branches lie 6.3 meV apart. The edge lies 0.090 Å⁻¹ from A, where time reversal makes them meet, and under 1 meV higher than the band there. Near A they have no splitting that is linear in k, or one with a coefficient under 0.05 eV Å. The fit gives about 0.037, which is too small to be resolved here.", "Spins at the conduction edge: the band's two branches lie within 1 meV of each other. Near Γ they have no splitting that is linear in k, or one with a coefficient under 0.05 eV Å. The fit gives about 0.007, which is too small to be resolved here."]}, "run_times": {"this_property": ["r²SCAN single point, 2 runs (9 atoms): 11 s (4×4×4 k-mesh) and 18 s (150 k-points) on 4 vCPUs (Intel Xeon).", "r²SCAN single point with band energies, 2 runs (9 atoms, 4×4×4 k-mesh): 18 s (bands at 12 k-points) and 21 s (bands at 34 k-points) on 4 vCPUs (Intel Xeon).", "r²SCAN+SOC single point with band energies (9 atoms, 4×4×4 k-mesh, with a search for the band edges over many further k-points): 37 s on 16 vCPUs (Intel Xeon).", "Together these used 14 vCPU-minutes."]}}